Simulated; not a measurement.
{"material": "amorphous Hf₄₆Si₃₆Zr₁₈ oxide", "nominal_atomic_percent": {"Hf": 15.33, "O": 66.67, "Si": 12.0, "Zr": 6.0}, "how_its_cells_were_made": "The learned potential PET-MAD-S 1.6 cooled 6 melts of about 100 atoms (starting temperature 4100 to 4500 K) at 89 to 99 K/ps, with its pressure corrected to DFT's, to 45% of their starting temperature, and then to 300 K in a few ps. VASP, in r²SCAN+rVV10 without spin, then relaxed each glass's atoms and volume at 0 K. Springs kept the hot anions from pairing. So fast a quench leaves more disorder than a real glass has, and the composition may really crystallise or unmix.", "cells": 6, "density": {"method": "The volume that VASP's r²SCAN+rVV10 gave after the learned potential's quench.", "known_error": "It was 4% from the measured density (root mean square) in 45 oxide glasses and dense films.", "g_per_cm3": 6.06}, "thermal_conductivity": {"method": "Calculated by the harmonic theory of Allen and Feldman, in r²SCAN+rVV10 without spin, by our plane-wave PAW DFT code. That relaxed each cell's atoms again at its volume, to 0.003 eV/Å, and found its force constants by perturbation theory, at 500 eV and Γ. They were interpolated to 4×4×4 wavevectors, with the long-ranged forces of the Born charges. A mode's diffusivity sums its couplings to the others by the heat flux, and we gave that sum's delta function a Gaussian's standard deviation of 1.2 to 1.3 meV, which is four spacings of the lower half of the modes. The modes have Bose–Einstein statistics, and the structure is frozen at every temperature. Anharmonicity, the long free paths of sound waves, any electrons' heat and a film's interfaces are left out.", "known_error": "It usually reads low, and it failed its check on films. For about 55 bulk oxide glasses at room temperature, it gave a median 0.8 of the measured value, and 0.65 to 1.1 for eight in ten. About a quarter of those were measured as diffusivities, which we multiplied by our own heat capacities. For 19 oxide and nitride films the median was 0.8 too, but that range was 0.5 to 1.6, and it predicted the changes between one laboratory's films no better than assuming none. In–Zn and In–Ga–Zn oxides read 0.45 to 0.75, and no oxide of Hf or Zr could be checked. Other temperatures are nearly unchecked, and the cold values can be much lower still, as Si₃N₄'s was at 100 K.", "numerical_tests": "In tests on three to fourteen oxide cells each, other k-points, a higher cutoff or HSE06 moved the value at 300 K by under 2%. Twice the atoms moved Al₂O₃'s by 2%, and SiO₂'s by −1 ± 8%. VASP's force constants, with our own sum, agreed within 3% in two cells.", "at_300_k_w_per_m_k": 0.684, "its_standard_error_over_the_cells": 0.01, "by_cell_at_300_k_w_per_m_k": {"1": 0.681, "2": 0.692, "3": 0.644, "4": 0.654, "5": 0.702, "6": 0.728}, "thermal_diffusivity_at_300_k_mm2_per_s": 0.304, "by_temperature_w_per_m_k": {"100 K": 0.344, "150 K": 0.469, "200 K": 0.563, "250 K": 0.632, "300 K": 0.684, "400 K": 0.752, "500 K": 0.794, "600 K": 0.819}}, "minimum_thermal_conductivity": {"method": "Cahill and Pohl's formula, for comparison, with the speeds of sound from Voigt's averages of VASP's r²SCAN+rVV10 elastic constants. For those a learned potential proposed how the ions follow a strain.", "known_error": "For about 75 oxides and nitrides, the value at 300 K was a median 1.0 times the measured one, and 0.7 to 1.6 for eight in ten. Such cells' Young's moduli average about a fifth under the measured ones, so the speeds are probably a tenth low.", "longitudinal_and_transverse_speeds_km_per_s": [4.83, 2.58], "at_300_k_w_per_m_k": 0.91, "at_high_temperature_w_per_m_k": 1.0}, "thermodynamics": {"method": "Our harmonic sums over the same r²SCAN+rVV10 modes of our DFT code, at constant volume.", "known_error": "They weren't checked against measurements. They leave out anharmonicity, expansion, the glass transition and the configurational entropy.", "heat_capacity_j_per_g_k": {"100 K": 0.148, "150 K": 0.224, "200 K": 0.285, "250 K": 0.333, "300 K": 0.371, "400 K": 0.422, "500 K": 0.454, "600 K": 0.474}, "vibrational_entropy_at_300_k_j_per_k_and_mole_of_atoms": 17.9, "zero_point_energy_mev_per_atom": 80.7}, "vibrations": {"method": "Our sums over the same harmonic r²SCAN+rVV10 modes and Allen–Feldman diffusivities of our DFT code, with the cells pooled. A participation ratio is 1 where all atoms share a mode's energy equally.", "known_error": "They weren't checked against measurements. In four cells of various glasses, VASP's wavenumbers agreed within about 5 cm⁻¹ (root mean square). So small a cell describes the lowest band poorly, and overstates a localised mode's participation ratio.", "columns": ["per cent of the modes", "their mean diffusivity in mm²/s", "per cent of the conductivity at 300 K", "their mean participation ratio at Γ", "per cent of the infrared intensity at Γ, by the Born charges of every cell"], "by_wavenumber_per_cm": {"0 to 100": [8.2, 0.566, 21.7, 0.22, 0.5], "100 to 200": [16.3, 0.355, 26.1, 0.31, 3.3], "200 to 300": [15.1, 0.268, 17.0, 0.37, 9.5], "300 to 400": [12.9, 0.239, 11.6, 0.34, 12.8], "400 to 500": [11.8, 0.23, 8.8, 0.31, 16.1], "500 to 600": [10.9, 0.255, 7.6, 0.29, 12.2], "600 to 700": [6.2, 0.262, 3.7, 0.23, 8.1], "700 to 800": [4.6, 0.159, 1.3, 0.15, 6.4], "800 to 900": [4.2, 0.134, 0.8, 0.11, 8.3], "900 to 1000": [4.9, 0.143, 0.7, 0.12, 9.9], "1000 to 1100": [3.9, 0.196, 0.6, 0.1, 10.1], "1100 to 1200": [0.9, 0.229, 0.1, 0.05, 2.8]}}, "dielectric_response": {"method": "Perturbation theory in r²SCAN+rVV10 by our DFT code, on a shifted 2×2×2 mesh, with the ions' part from the harmonic modes at Γ. One soft mode can dominate that part in a cell, so these are medians over every cell.", "known_error": "These weren't themselves checked against measurements. In 356 oxide cells both constants were a median 2% above those of a method in VASP, whose static constant erred by about 25% against measured oxides. That one was 1.6 to 1.8 times too high for five of nine films with much La or Zr, and only 0.4 to 0.6 of the four highest measured constants, those of Nb₂O₅, SrTa₂O₆, LaLuO₃ and a bismuth borate.", "electronic_dielectric_constant": 3.57, "static_dielectric_constant": 12.8, "mean_born_charges_e": {"Hf": 4.79, "O": -2.18, "Si": 3.53, "Zr": 4.82}}, "run_times": ["r²SCAN+rVV10 relaxation, perturbation theory with a field and Allen–Feldman sums in our DFT code, 6 runs (99 to 102 atoms): 607 to 738 s each on 16 vCPUs (AMD EPYC)."]}